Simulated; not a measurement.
{"formula": "Ti2Sb", "space_group": "Pnma", "property": "orbital make-up of the electronic states", "method": {"name": "r²SCAN, with Löwdin's projections of the states", "program": "our DFT code", "known_error": "In our tests on 61 crystals, our DFT code and VASP agreed within 0.05 eV on a centre and 1 point on a share nine times in ten, but another choice of orbitals often changes a share by 10 to 60% of itself, and typically moves a centre by 0.1 eV, or by 0.3 for an early metal's d and 0.7 for a metal's p."}, "notes": ["Our DFT code projects the states on free atoms' orbitals, made orthogonal by Löwdin's method, and our own script averages over energy, so counts and shares are approximate.", "A shell's centre is the mean energy of the middle 80% of its filled states, over all its element's atoms, and its marks are the means around their 10% and 90% points. Its count includes its share of the bonds, so a formally empty shell has one too.", "Energies are from the Fermi level, and states are counted down to −17 eV. A shell may have gaps between its marks, so its centre is a mean and needn't be a level. Weight in a distant band can pull a mark far out, and the centre too.", "Densities of states are of both spins, and are converged to about 5%, except beside narrow peaks and in dips. Those at the Fermi level are averaged over about 0.1 eV, so beside a steep edge they take in its tail.", "The rest of the states lies in shells that aren't named, such as most elements' outer s, or in no orbital, as between the atoms. Most metals' empty p shells aren't projected on, so their neighbours' counts and shares take in part of that weight.", "These states are calculated without spin–orbit coupling, which would split Sb 5p."], "structure": {"cell": {"a": 6.974, "b": 3.709, "c": 8.707}, "sites": [["Ti", "4c", 0.0706, 0.25, 0.1877], ["Ti", "4c", 0.1246, 0.25, 0.5707], ["Sb", "4c", 0.2245, 0.25, 0.8761]], "relaxed_in": "r²SCAN", "starting_structure": "a calculated one from the Alexandria database"}, "values": {"filled_shells": {"Ti 3d": {"electrons_per_atom": 3.1, "centre_eV": -1.3, "lower_mark_eV": -4.3, "upper_mark_eV": -0.2}, "Sb 5s": {"electrons_per_atom": 1.5, "centre_eV": -10.33, "lower_mark_eV": -11.1, "upper_mark_eV": -8.3}, "Sb 5p": {"electrons_per_atom": 3.8, "centre_eV": -3.72, "lower_mark_eV": -5.3, "upper_mark_eV": -2.1}}, "states_at_the_fermi_level_per_eV_per_atom": 0.74, "mean_states_per_eV_per_atom_in_ranges_from_the_fermi_level": {"−1.5 to 0 eV": 1.11, "−0.3 to 0 eV": 1.12, "0 to 0.3 eV": 0.58, "0 to 1.5 eV": 0.8}, "shares_at_the_fermi_level_percent": {"Ti 3d": 91, "Sb 5p": 3, "the rest": 6}, "states_at_the_fermi_level_per_eV_per_atom_of_its_element": {"Ti 3d": 1.01, "Sb 5s": 0.006, "Sb 5p": 0.063}}, "ground_state": {"method": "r²SCAN", "program": "our DFT code", "energy_above_hull_meV_per_atom": 29, "magnetic_order": "none"}, "notes_on_the_results": {"notes": ["Within 1.5 eV of the Fermi level the density of states, per eV and atom and averaged over about 0.1 eV, is highest (1.58) at the upper end of that range. Within 1.5 eV of the Fermi level it is lowest (0.23) at the lower end of that range.", "The remaining notes are on the crystal's structure and ground state.", "The crystal lies 29 meV per atom above another structure of this formula, one from our own calculations in space group Cmce."]}, "run_times": {"this_property": ["Our DFT code, r²SCAN single point with density of states (12 atoms, 200 k-points, 1,440-point k-mesh for the density of states): 61 s on 16 vCPUs (Intel Xeon)."]}}